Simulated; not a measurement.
{"material": "Ta₂C on AlN(000-1)", "family": "contacts to nitride semiconductors", "design": {"semiconductor": "AlN", "face": "(000-1)", "contact": "Ta2C"}, "name": "Ta₂C on AlN(000-1)", "semiconductor": "AlN", "semiconductor_face": "(000-1)", "contact": "Ta2C", "contact_structure": "relaxed from COD 8101059", "contact_space_group": "P-3m1", "spin": "none, so any magnetic order is left out", "terminating_element": null, "segregated_element": null, "method": "Periodic cells of alternating semiconductor and contact, each with two interfaces and its own orientation of the contact, which takes the strain. The learned potential PET-MAD chose each cell's endings and arrangement. Our DFT code then relaxed all but the semiconductor's middle in r²SCAN (PAW, 480 eV). A barrier joins r²SCAN's Fermi level to the bulk's HSE06 band edges through the electrostatic potential in that middle, with spin–orbit coupling in the valence edge. It is the named face's, and the interface energy is the mean of that face's and the opposite one's. The interface energy is against the bulk semiconductor and the strained contact, whose strain energy is the learned potential's, at the chemical potentials given, which are in the middle of any range that is left free, and against the pure element for any added atoms. That with no reservoir has each cell at the potentials that favour it least, of those that the two crystals allow. A relaxation has settled once its forces are under 0.12 eV/Å and the next step promises under 0.03 eV, or once they are under 0.35 eV/Å and two steps have gained under 0.03 eV.", "check_against_measurements": {"summary": "This method failed its comparison with measurements on such contacts. Against published electron barriers of 13 contacts on GaN and AlN, it was 1.16 eV off (root mean square), though studies of n-type and p-type layers differ by more than that among themselves. Within one study, the difference between two contacts was 1.00 eV off, which is worse than the 0.42 eV of predicting none. AlGaN₂, BN, most compounds and interface energies are unchecked. That comparison came before the search was made to favour stoichiometric faces, and a rerun of most of its cases was still worse than predicting none. The calculated gaps of GaN and AlN are 3.15 and 5.61 eV, against a measured 3.43 (Liu et al., MRS Proceedings) and 6.02 (Physical Review B 82, 075208, 2010). So these values are this method's, and aren't known to be a real contact's.", "properties": {}}, "notes": ["with one cell, the barrier is that of the arrangement found, and another search could give a different one", "on this polar face the barrier is rough, as the potential's slope in the semiconductor's middle is followed in a straight line to the face", "every interface is clean and at 0 K; the search lets the outer 3 to 4 Å of each crystal mix, which for a reactive metal can take up most or all of the contact, as that may be only 11 Å thick", "the search is short and can miss the lowest arrangement, and the barriers have no image lowering or band bending", "the k-mesh is shifted to leave out the zone's centre, so states at a band's very edge aren't sampled; a negative barrier means that the Fermi level lies in the band, and its size is rough", "VASP supplied the band edges' small steps from the k-mesh to the true extrema, and the spin–orbit shift", "in choosing the cells, any more or less N than a stoichiometric face has was priced at whichever end of the semiconductor's range of chemical potentials favours it least", "the search could add or remove outer atoms, so the element that meets the contact needn't be the one that usually ends this face"], "electron_barrier_eV": 2.99, "hole_barrier_eV": 2.62, "hse06_band_gap_eV": 5.61, "interface_energy_J_per_m2": 1.83, "interface_energy_with_no_reservoir_J_per_m2": 1.83, "values_are": "means over the cells", "cells_without_a_result": 0, "barrier_standard_error_eV": 0.27, "barrier_standard_error_is": "from the 0.27 eV by which such a contact's cells usually scatter", "chemical_potentials_against_the_elements_eV": {"Al": -1.63, "N": -1.63, "Ta": -0.55, "C": -1.1}, "cells": [{"contact_face": "(0001)", "contact_strains_percent": [-0.1, -0.1], "area_angstrom2": 25.1, "formula": "C9Al27N27Ta18", "electron_barrier_eV": 2.99, "hole_barrier_eV": 2.62, "interface_energy_J_per_m2": 1.83, "rough_electron_barrier_at_the_opposite_face_eV": 1.72, "k_mesh": [6, 6, 1], "largest_force_eV_per_angstrom": 0.111, "relaxation_settled": true, "thickest_mixed_layer_angstrom": 0.0, "contact_atoms": 27, "contact_atoms_over_3.6_angstrom_from_the_semiconductors": 18, "structure_from_the_learned_potential": {"lattice_angstrom": [[4.659, 2.69, 0.0], [-4.659, 2.69, 0.0], [1.556, -0.891, 37.248]], "species": ["Ta", "Ta", "Ta", "C", "C", "C", "Ta", "Ta", "Ta", "Al", "Al", "Al", "N", "N", "N", "Al", "Al", "Al", "N", "N", "N", "Al", "Al", "Al", "N", "N", "N", "Al", "Al", "Al", "N", "N", "N", "Al", "Al", "Al", "N", "N", "N", "Al", "Al", "Al", "N", "N", "N", "Al", "Al", "Al", "N", "N", "N", "Al", "Al", "Al", "N", "N", "N", "Al", "Al", "Al", "N", "N", "N", "Ta", "Ta", "Ta", "C", "C", "C", "Ta", "Ta", "Ta", "Ta", "Ta", "Ta", "C", "C", "C", "Ta", "Ta", "Ta"], "cartesian_positions_angstrom": [[0.006, 1.797, -15.016], [3.112, 1.797, -15.016], [-3.1, 1.797, -15.016], [1.558, 2.692, -13.792], [-1.548, 2.692, -13.792], [0.005, 0.002, -13.792], [1.556, 0.898, -12.494], [-1.55, 0.898, -12.494], [0.003, 3.588, -12.494], [1.553, 2.689, -10.238], [-1.552, 2.689, -10.238], [4.659, 2.689, -10.238], [3.106, 3.586, -9.665], [-3.106, 3.586, -9.665], [-0.0, 3.586, -9.665], [-1.553, 0.897, -7.727], [1.553, 0.896, -7.727], [0.0, 3.586, -7.727], [0.0, -0.0, -7.184], [1.553, 2.689, -7.184], [-1.552, 2.69, -7.184], [-1.552, 2.69, -5.256], [0.001, -0.0, -5.256], [1.554, 2.689, -5.256], [1.553, 0.896, -4.696], [-1.553, 0.896, -4.696], [0.0, 3.586, -4.696], [1.553, 0.897, -2.781], [-1.553, 0.897, -2.781], [0.0, 3.586, -2.781], [-1.553, 2.69, -2.193], [0.0, 0.0, -2.193], [1.553, 2.69, -2.193], [-1.553, 2.69, -0.294], [0.0, 0.0, -0.294], [1.553, 2.69, -0.294], [1.553, 0.897, 0.294], [-1.553, 0.897, 0.294], [0.0, 3.586, 0.294], [1.553, 0.897, 2.193], [-1.553, 0.897, 2.193], [0.0, 3.586, 2.193], [-1.553, 2.69, 2.781], [0.0, 0.0, 2.781], [1.553, 2.69, 2.781], [-1.552, 2.69, 4.672], [0.001, 0.0, 4.672], [1.554, 2.69, 4.672], [1.554, 0.896, 5.28], [-1.552, 0.896, 5.28], [0.0, 3.586, 5.28], [-1.552, 0.897, 7.166], [0.001, 3.586, 7.166], [1.554, 0.897, 7.166], [4.66, 2.689, 7.781], [-1.552, 2.69, 7.781], [1.554, 2.689, 7.781], [-4.656, 2.689, 9.662], [-1.55, 2.689, 9.662], [1.556, 2.689, 9.662], [-1.551, 0.896, 10.261], [0.002, 3.586, 10.261], [-3.104, 3.586, 10.261], [-1.55, 0.898, 12.359], [0.003, 3.588, 12.359], [1.556, 0.898, 12.359], [3.108, 1.796, 13.586], [-3.104, 1.796, 13.586], [0.002, 1.796, 13.586], [0.003, 0.001, 14.849], [-1.55, 2.69, 14.849], [1.556, 2.69, 14.849], [0.006, 3.594, 17.292], [1.559, 0.904, 17.292], [-1.547, 0.904, 17.292], [-3.1, 1.8, 18.546], [3.111, 1.8, 18.546], [0.005, 1.8, 18.546], [1.558, 2.695, 19.804], [-1.548, 2.695, 19.804], [0.005, 0.005, 19.804]]}, "structure_relaxed_in_r2scan": {"lattice_angstrom": [[4.659, 2.69, 0.0], [-4.659, 2.69, 0.0], [1.553, -0.897, 37.313]], "species": ["Ta", "Ta", "Ta", "C", "C", "C", "Ta", "Ta", "Ta", "Al", "Al", "Al", "N", "N", "N", "Al", "Al", "Al", "N", "N", "N", "Al", "Al", "Al", "N", "N", "N", "Al", "Al", "Al", "N", "N", "N", "Al", "Al", "Al", "N", "N", "N", "Al", "Al", "Al", "N", "N", "N", "Al", "Al", "Al", "N", "N", "N", "Al", "Al", "Al", "N", "N", "N", "Al", "Al", "Al", "N", "N", "N", "Ta", "Ta", "Ta", "C", "C", "C", "Ta", "Ta", "Ta", "Ta", "Ta", "Ta", "C", "C", "C", "Ta", "Ta", "Ta"], "cartesian_positions_angstrom": [[0.002, 1.803, -15.092], [3.108, 1.803, -15.092], [-3.104, 1.803, -15.092], [1.555, 2.696, -13.862], [-1.551, 2.696, -13.862], [0.002, 0.006, -13.862], [1.555, 0.899, -12.593], [-1.551, 0.899, -12.593], [0.002, 3.588, -12.593], [1.553, 2.688, -10.27], [-1.553, 2.688, -10.27], [4.659, 2.688, -10.27], [3.106, 3.585, -9.665], [-3.106, 3.586, -9.665], [0.0, 3.585, -9.665], [-1.553, 0.896, -7.759], [1.554, 0.896, -7.759], [0.001, 3.586, -7.759], [0.0, 0.0, -7.173], [1.553, 2.689, -7.173], [-1.552, 2.69, -7.173], [-1.552, 2.69, -5.268], [-0.0, 0.0, -5.268], [1.553, 2.69, -5.268], [1.553, 0.896, -4.685], [-1.553, 0.897, -4.685], [0.0, 3.587, -4.685], [1.553, 0.897, -2.781], [-1.553, 0.897, -2.781], [0.0, 3.586, -2.781], [-1.553, 2.69, -2.193], [0.0, 0.0, -2.193], [1.553, 2.69, -2.193], [-1.553, 2.69, -0.294], [0.0, 0.0, -0.294], [1.553, 2.69, -0.294], [1.553, 0.897, 0.294], [-1.553, 0.897, 0.294], [0.0, 3.586, 0.294], [1.553, 0.897, 2.193], [-1.553, 0.897, 2.193], [0.0, 3.586, 2.193], [-1.553, 2.69, 2.781], [0.0, 0.0, 2.781], [1.553, 2.69, 2.781], [-1.553, 2.69, 4.687], [0.0, 0.0, 4.687], [1.554, 2.69, 4.687], [1.553, 0.897, 5.268], [-1.552, 0.897, 5.268], [0.001, 3.586, 5.268], [-1.552, 0.897, 7.176], [0.0, 3.587, 7.176], [1.554, 0.897, 7.176], [4.66, 2.69, 7.756], [-1.552, 2.69, 7.756], [1.554, 2.69, 7.756], [-4.658, 2.69, 9.668], [-1.552, 2.69, 9.668], [1.554, 2.69, 9.668], [-1.552, 0.897, 10.205], [0.001, 3.586, 10.205], [-3.105, 3.586, 10.205], [-1.552, 0.9, 12.313], [0.001, 3.59, 12.313], [1.554, 0.9, 12.313], [3.107, 1.797, 13.578], [-3.105, 1.797, 13.578], [0.001, 1.797, 13.578], [0.001, 0.004, 14.825], [-1.552, 2.694, 14.825], [1.554, 2.694, 14.825], [0.002, 3.591, 17.282], [1.555, 0.901, 17.282], [-1.55, 0.901, 17.282], [-3.104, 1.796, 18.533], [3.108, 1.796, 18.533], [0.002, 1.796, 18.533], [1.555, 2.69, 19.788], [-1.55, 2.69, 19.788], [0.002, 0.0, 19.788]]}}], "run_times": ["structure search with the learned potential PET-MAD, 2 runs (81 to 189 atoms): 471 to 847 s each on 16 vCPUs (AMD EPYC).", "r²SCAN relaxation in our DFT code (81 atoms): 234 s on 16 vCPUs (Intel Xeon).", "r²SCAN single point in our DFT code (81 atoms): 377 s on 16 vCPUs (Intel Xeon)."]}